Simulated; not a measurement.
{"material": "amorphous Ti₀.₆La₀.₄O₁.₈ on GaN", "family": "amorphous insulators on GaN and silicon carbide", "design": {"channel": "GaN", "host": "Ti", "guest": "La", "share": 0.4, "nitrogen": 0}, "what": "one periodic stack of amorphous Ti₀.₆La₀.₄O₁.₈ and GaN(0001), with two interfaces", "formula": "Ga120La14Ti21H18N120O72", "method": "Quenched from the melt with the learned potential PET-MAD, and partly relaxed in r²SCAN with the channel's inner planes held. The barriers use this stack's line-up, HSE06 edges for the channel, and dielectric-dependent PBE0 edges for the vibrating glass. The channel is two mirrored halves, whose backs are capped with hydrogen and face each other across a gap.", "check_against_measurements": {"summary": "Barriers for holes were compared with 18 photoemission values from three groups, mostly of simple oxides on GaN. A change of insulator within one group's values was 0.63 eV off, against 1.03 eV for predicting no change, but among the metal oxides alone it was hardly better than predicting no change. Barriers for electrons failed the same check (1.6 eV off, no better than no change), and oxynitrides, the interface's own dipole and the other properties are unchecked.", "properties": {"barrier for holes": {"bar": "missed, with an error in a change of 0.63 eV, where 0.5 was allowed and predicting no change gives 1.03", "least_change_taken_as_resolved": "0.65 eV"}}, "failed": {"barrier for electrons": "an error in a change of 1.63 eV, against a bar of 0.50 and 1.60 for predicting no change"}}, "known_limit": "Against 12 measured cases on GaN and SiC, ten of this method's conduction edges were within about 0.8 eV, as often high as low. MgO's was about 3 eV too low, and that of an oxide of Al and Ti 1.5 eV too high. So a change in the barrier for electrons between insulators was no better than predicting none.", "caveats": ["By our own rule, a cell is partly crystallised if its cations' strongest Bragg peak is over half a perfect crystal's. Glassy ones have 0.15 to 0.4 of it, and some lie between.", "The hybrid's gaps of these glasses can miss those of real films by about 2 eV either way. Silica's is 9.9 eV against a measured 8.9 (Afanas'ev and Stesmans, 2000), and MgO's barriers on GaN are 2.3 eV for holes and 0.1 for electrons, against a measured 1.2 and 2.8 (Supardan and colleagues, 2019)."], "against_photoemission": "This very pair wasn't compared. In the check's TiO₂ on GaN, the insulator's conduction edge over the channel's valence edge is 0.53 eV above one group's measured value, and the barrier for holes is 0.34 eV above one group's measured value. This design may miss by another amount.", "quench_ps": 13.8, "partly_crystallised": false, "strongest_bragg_peak_of_the_cations": 0.205, "barriers_ev": {"electrons": 1.374, "holes": 0.503}, "r2scan_gap_at_one_k_point_ev": 1.85, "largest_force_left_ev_angstrom": 0.288, "structure_from_learned_potential": {"lattice_angstrom": [[9.567, 5.524, 0.0], [-9.567, 5.524, 0.0], [0.0, 0.0, 45.132]], "sites_fractional": [["Ga", 0.0032, 0.5024, 0.6197], ["Ga", 0.1724, 0.8345, 0.6213], ["Ga", 0.0067, 0.0024, 0.6213], ["Ga", 0.1711, 0.3305, 0.6193], ["Ga", 0.3328, 0.6604, 0.6195], ["Ga", 0.3392, 0.1721, 0.6227], ["Ga", 0.5043, 0.503, 0.6205], ["Ga", 0.665, 0.8387, 0.6252], ["Ga", 0.505, 0.0041, 0.6122], ["Ga", 0.6697, 0.3375, 0.6225], ["Ga", 0.8432, 0.6732, 0.6227], ["Ga", 0.8381, 0.1662, 0.6242], ["N", 0.1706, 0.6675, 0.6063], ["N", 0.3368, 0.0041, 0.6073], ["N", 0.1723, 0.1649, 0.6061], ["N", 0.3374, 0.4988, 0.6056], ["N", 0.4993, 0.833, 0.6069], ["N", 0.5043, 0.3359, 0.607], ["N", 0.6731, 0.6743, 0.6098], ["N", 0.8353, 0.9996, 0.6087], ["N", 0.6735, 0.1718, 0.6079], ["N", 0.8345, 0.5023, 0.6075], ["N", 0.0079, 0.8373, 0.6069], ["N", 0.0026, 0.3334, 0.608], ["Ga", 0.167, 0.6668, 0.5635], ["Ga", 0.3312, 0.0006, 0.5632], ["Ga", 0.1672, 0.1659, 0.5636], ["Ga", 0.3338, 0.4992, 0.5631], ["Ga", 0.5004, 0.8311, 0.5631], ["Ga", 0.5002, 0.3334, 0.5642], ["Ga", 0.6682, 0.6684, 0.5652], ["Ga", 0.8335, 0.9998, 0.5652], ["Ga", 0.6706, 0.1704, 0.5635], ["Ga", 0.8331, 0.5008, 0.5642], ["Ga", 0.0006, 0.8339, 0.5641], ["Ga", 0.0002, 0.333, 0.5643], ["N", 0.0, 0.5, 0.55], ["N", 0.1667, 0.8333, 0.55], ["N", 0.0, 0.0, 0.55], ["N", 0.1667, 0.3333, 0.55], ["N", 0.3333, 0.6667, 0.55], ["N", 0.3333, 0.1667, 0.55], ["N", 0.5, 0.5, 0.55], ["N", 0.6667, 0.8333, 0.55], ["N", 0.5, 0.0, 0.55], ["N", 0.6667, 0.3333, 0.55], ["N", 0.8333, 0.6667, 0.55], ["N", 0.8333, 0.1667, 0.55], ["Ga", 0.0, 0.5, 0.5066], ["Ga", 0.1667, 0.8333, 0.5066], ["Ga", 0.0, 0.0, 0.5066], ["Ga", 0.1667, 0.3333, 0.5066], ["Ga", 0.3333, 0.6667, 0.5066], ["Ga", 0.3333, 0.1667, 0.5066], ["Ga", 0.5, 0.5, 0.5066], ["Ga", 0.6667, 0.8333, 0.5066], ["Ga", 0.5, 0.0, 0.5066], ["Ga", 0.6667, 0.3333, 0.5066], ["Ga", 0.8333, 0.6667, 0.5066], ["Ga", 0.8333, 0.1667, 0.5066], ["N", 0.1667, 0.6667, 0.4924], ["N", 0.3333, 1.0, 0.4924], ["N", 0.1667, 0.1667, 0.4924], ["N", 0.3333, 0.5, 0.4924], ["N", 0.5, 0.8333, 0.4924], ["N", 0.5, 0.3333, 0.4924], ["N", 0.6667, 0.6667, 0.4924], ["N", 0.8333, 1.0, 0.4924], ["N", 0.6667, 0.1667, 0.4924], ["N", 0.8333, 0.5, 0.4924], ["N", 0.0, 0.8333, 0.4924], ["N", 1.0, 0.3333, 0.4924], ["Ga", 0.1667, 0.6667, 0.449], ["Ga", 0.3333, 1.0, 0.449], ["Ga", 0.1667, 0.1667, 0.449], ["Ga", 0.3333, 0.5, 0.449], ["Ga", 0.5, 0.8333, 0.449], ["Ga", 0.5, 0.3333, 0.449], ["Ga", 0.6667, 0.6667, 0.449], ["Ga", 0.8333, 1.0, 0.449], ["Ga", 0.6667, 0.1667, 0.449], ["Ga", 0.8333, 0.5, 0.449], ["Ga", 0.0, 0.8333, 0.449], ["Ga", 1.0, 0.3333, 0.449], ["N", 0.0, 0.5, 0.4349], ["N", 0.1667, 0.8333, 0.4349], ["N", 0.0, 0.0, 0.4349], ["N", 0.1667, 0.3333, 0.4349], ["N", 0.3333, 0.6667, 0.4349], ["N", 0.3333, 0.1667, 0.4349], ["N", 0.5, 0.5, 0.4349], ["N", 0.6667, 0.8333, 0.4349], ["N", 0.5, 0.0, 0.4349], ["N", 0.6667, 0.3333, 0.4349], ["N", 0.8333, 0.6667, 0.4349], ["N", 0.8333, 0.1667, 0.4349], ["Ga", 0.0, 0.5, 0.3915], ["Ga", 0.1667, 0.8333, 0.3915], ["Ga", 0.0, 0.0, 0.3915], ["Ga", 0.1667, 0.3333, 0.3915], ["Ga", 0.3333, 0.6667, 0.3915], ["Ga", 0.3333, 0.1667, 0.3915], ["Ga", 0.5, 0.5, 0.3915], ["Ga", 0.6667, 0.8333, 0.3915], ["Ga", 0.5, 0.0, 0.3915], ["Ga", 0.6667, 0.3333, 0.3915], ["Ga", 0.8333, 0.6667, 0.3915], ["Ga", 0.8333, 0.1667, 0.3915], ["N", 0.1667, 0.6667, 0.3773], ["N", 0.3333, 1.0, 0.3773], ["N", 0.1667, 0.1667, 0.3773], ["N", 0.3333, 0.5, 0.3773], ["N", 0.5, 0.8333, 0.3773], ["N", 0.5, 0.3333, 0.3773], ["N", 0.6667, 0.6667, 0.3773], ["N", 0.8333, 1.0, 0.3773], ["N", 0.6667, 0.1667, 0.3773], ["N", 0.8333, 0.5, 0.3773], ["N", 0.0, 0.8333, 0.3773], ["N", 1.0, 0.3333, 0.3773], ["H", 0.3333, 1.0, 0.3547], ["H", 0.1667, 0.1667, 0.3547], ["H", 0.3333, 0.5, 0.3547], ["H", 0.5, 0.8333, 0.3547], ["H", 0.6667, 0.6667, 0.3547], ["H", 0.6667, 0.1667, 0.3547], ["H", 0.8333, 0.5, 0.3547], ["H", 0.0, 0.8333, 0.3547], ["H", 1.0, 0.3333, 0.3547], ["Ga", 0.9965, 0.4981, 0.9983], ["Ga", 0.1659, 0.8307, 0.999], ["Ga", 0.0027, 0.0015, 0.9967], ["Ga", 0.1646, 0.3292, 0.0009], ["Ga", 0.3303, 0.6627, 0.9998], ["Ga", 0.3338, 0.1632, 0.0001], ["Ga", 0.4927, 0.494, 0.0018], ["Ga", 0.6635, 0.8327, 0.0009], ["Ga", 0.5002, 0.0023, 0.0033], ["Ga", 0.6643, 0.3296, 0.0009], ["Ga", 0.8263, 0.6619, 0.9973], ["Ga", 0.8264, 0.1603, 0.0019], ["N", 0.1629, 0.6626, 0.0131], ["N", 0.3299, 0.9959, 0.0152], ["N", 0.1666, 0.1634, 0.0139], ["N", 0.3282, 0.4964, 0.0148], ["N", 0.4962, 0.8309, 0.0144], ["N", 0.4974, 0.329, 0.0152], ["N", 0.6629, 0.6648, 0.0135], ["N", 0.8345, 0.9969, 0.014], ["N", 0.6666, 0.1676, 0.0162], ["N", 0.8325, 0.5007, 0.0132], ["N", 0.9956, 0.8292, 0.0114], ["N", 0.9962, 0.331, 0.0136], ["Ga", 0.166, 0.6661, 0.0569], ["Ga", 0.3323, 0.9995, 0.058], ["Ga", 0.1665, 0.1657, 0.0572], ["Ga", 0.3325, 0.4995, 0.0579], ["Ga", 0.4994, 0.8325, 0.0578], ["Ga", 0.4995, 0.3322, 0.0579], ["Ga", 0.667, 0.6665, 0.0573], ["Ga", 0.8345, 0.9997, 0.0574], ["Ga", 0.6672, 0.1675, 0.0587], ["Ga", 0.8339, 0.5008, 0.0569], ["Ga", 0.9992, 0.8329, 0.0561], ["Ga", 0.9998, 0.3337, 0.0573], ["N", 0.0, 0.5, 0.0717], ["N", 0.1667, 0.8333, 0.0717], ["N", 0.0, 0.0, 0.0717], ["N", 0.1667, 0.3333, 0.0717], ["N", 0.3333, 0.6667, 0.0717], ["N", 0.3333, 0.1667, 0.0717], ["N", 0.5, 0.5, 0.0717], ["N", 0.6667, 0.8333, 0.0717], ["N", 0.5, 0.0, 0.0717], ["N", 0.6667, 0.3333, 0.0717], ["N", 0.8333, 0.6667, 0.0717], ["N", 0.8333, 0.1667, 0.0717], ["Ga", 0.0, 0.5, 0.1151], ["Ga", 0.1667, 0.8333, 0.1151], ["Ga", 0.0, 0.0, 0.1151], ["Ga", 0.1667, 0.3333, 0.1151], ["Ga", 0.3333, 0.6667, 0.1151], ["Ga", 0.3333, 0.1667, 0.1151], ["Ga", 0.5, 0.5, 0.1151], ["Ga", 0.6667, 0.8333, 0.1151], ["Ga", 0.5, 0.0, 0.1151], ["Ga", 0.6667, 0.3333, 0.1151], ["Ga", 0.8333, 0.6667, 0.1151], ["Ga", 0.8333, 0.1667, 0.1151], ["N", 0.1667, 0.6667, 0.1293], ["N", 0.3333, 1.0, 0.1293], ["N", 0.1667, 0.1667, 0.1293], ["N", 0.3333, 0.5, 0.1293], ["N", 0.5, 0.8333, 0.1293], ["N", 0.5, 0.3333, 0.1293], ["N", 0.6667, 0.6667, 0.1293], ["N", 0.8333, 1.0, 0.1293], ["N", 0.6667, 0.1667, 0.1293], ["N", 0.8333, 0.5, 0.1293], ["N", 0.0, 0.8333, 0.1293], ["N", 1.0, 0.3333, 0.1293], ["Ga", 0.1667, 0.6667, 0.1726], ["Ga", 0.3333, 1.0, 0.1726], ["Ga", 0.1667, 0.1667, 0.1726], ["Ga", 0.3333, 0.5, 0.1726], ["Ga", 0.5, 0.8333, 0.1726], ["Ga", 0.5, 0.3333, 0.1726], ["Ga", 0.6667, 0.6667, 0.1726], ["Ga", 0.8333, 1.0, 0.1726], ["Ga", 0.6667, 0.1667, 0.1726], ["Ga", 0.8333, 0.5, 0.1726], ["Ga", 0.0, 0.8333, 0.1726], ["Ga", 1.0, 0.3333, 0.1726], ["N", 0.0, 0.5, 0.1868], ["N", 0.1667, 0.8333, 0.1868], ["N", 0.0, 0.0, 0.1868], ["N", 0.1667, 0.3333, 0.1868], ["N", 0.3333, 0.6667, 0.1868], ["N", 0.3333, 0.1667, 0.1868], ["N", 0.5, 0.5, 0.1868], ["N", 0.6667, 0.8333, 0.1868], ["N", 0.5, 0.0, 0.1868], ["N", 0.6667, 0.3333, 0.1868], ["N", 0.8333, 0.6667, 0.1868], ["N", 0.8333, 0.1667, 0.1868], ["Ga", 0.0, 0.5, 0.2302], ["Ga", 0.1667, 0.8333, 0.2302], ["Ga", 0.0, 0.0, 0.2302], ["Ga", 0.1667, 0.3333, 0.2302], ["Ga", 0.3333, 0.6667, 0.2302], ["Ga", 0.3333, 0.1667, 0.2302], ["Ga", 0.5, 0.5, 0.2302], ["Ga", 0.6667, 0.8333, 0.2302], ["Ga", 0.5, 0.0, 0.2302], ["Ga", 0.6667, 0.3333, 0.2302], ["Ga", 0.8333, 0.6667, 0.2302], ["Ga", 0.8333, 0.1667, 0.2302], ["N", 0.1667, 0.6667, 0.2444], ["N", 0.3333, 1.0, 0.2444], ["N", 0.1667, 0.1667, 0.2444], ["N", 0.3333, 0.5, 0.2444], ["N", 0.5, 0.8333, 0.2444], ["N", 0.5, 0.3333, 0.2444], ["N", 0.6667, 0.6667, 0.2444], ["N", 0.8333, 1.0, 0.2444], ["N", 0.6667, 0.1667, 0.2444], ["N", 0.8333, 0.5, 0.2444], ["N", 0.0, 0.8333, 0.2444], ["N", 1.0, 0.3333, 0.2444], ["H", 0.3333, 1.0, 0.267], ["H", 0.1667, 0.1667, 0.267], ["H", 0.3333, 0.5, 0.267], ["H", 0.5, 0.8333, 0.267], ["H", 0.6667, 0.6667, 0.267], ["H", 0.6667, 0.1667, 0.267], ["H", 0.8333, 0.5, 0.267], ["H", 0.0, 0.8333, 0.267], ["H", 1.0, 0.3333, 0.267], ["O", 0.2218, 0.6347, 0.8958], ["La", 0.833, 0.9619, 0.6961], ["O", 0.9139, 0.491, 0.7988], ["Ti", 0.6219, 0.4669, 0.9437], ["O", 0.9068, 0.7095, 0.6618], ["O", 0.3113, 0.0272, 0.9063], ["O", 0.3266, 0.5733, 0.8433], ["La", 0.4121, 0.3849, 0.7542], ["O", 0.3826, 0.5744, 0.7208], ["O", 0.4979, 0.2811, 0.8394], ["O", 0.6062, 0.4304, 0.7192], ["O", 0.4949, 0.9565, 0.731], ["O", 0.0612, 0.4055, 0.748], ["O", 0.3628, 0.181, 0.6636], ["Ti", 0.3142, 0.4824, 0.6833], ["O", 0.6213, 0.1988, 0.7697], ["O", 0.0233, 0.7494, 0.8816], ["O", 0.8107, 0.157, 0.9603], ["Ti", 0.5809, 0.9409, 0.8261], ["O", 0.2097, 0.7182, 0.715], ["O", 0.1335, 0.3029, 0.96], ["O", 0.3255, 0.4045, 0.8028], ["O", 0.9359, 0.0008, 0.7552], ["La", 0.2371, 0.171, 0.8231], ["O", 0.151, 0.4621, 0.6953], ["O", 0.919, 0.5766, 0.713], ["La", 0.9667, 0.5306, 0.8956], ["O", 0.0256, 0.011, 0.8916], ["O", 0.7243, 0.1101, 0.8372], ["Ti", 0.3684, 0.6476, 0.9219], ["O", 0.8341, 0.169, 0.6642], ["O", 0.6613, 0.3473, 0.9604], ["O", 0.3001, 0.1024, 0.774], ["O", 0.3353, 0.6417, 0.9597], ["O", 0.6367, 0.8694, 0.6641], ["O", 0.5593, 0.3981, 0.9059], ["O", 0.167, 0.0284, 0.7155], ["Ti", 0.7771, 0.5984, 0.7298], ["La", 0.1222, 0.4832, 0.8044], ["O", 0.8203, 0.6341, 0.7686], ["O", 0.1985, 0.8406, 0.9585], ["Ti", 0.0044, 0.8853, 0.8581], ["O", 0.1854, 0.9653, 0.8466], ["La", 0.7877, 0.825, 0.7894], ["O", 0.4301, 0.9562, 0.8207], ["O", 0.7682, 0.7449, 0.7189], ["O", 0.5671, 0.5881, 0.7833], ["La", 0.3084, 0.8802, 0.775], ["Ti", 0.9768, 0.6817, 0.7974], ["O", 0.9845, 0.0149, 0.8303], ["Ti", 0.1264, 0.0281, 0.7539], ["Ti", 0.2175, 0.5718, 0.7331], ["O", 0.0409, 0.1836, 0.7073], ["La", 0.8412, 0.8536, 0.9257], ["O", 0.0306, 0.0242, 0.6618], ["O", 0.7509, 0.0146, 0.9091], ["O", 0.0398, 0.4331, 0.8563], ["O", 0.2837, 0.6471, 0.7698], ["Ti", 0.168, 0.1623, 0.6874], ["O", 0.2064, 0.3194, 0.6585], ["O", 0.3009, 0.4618, 0.9083], ["La", 0.9075, 0.339, 0.6982], ["O", 0.765, 0.4383, 0.8622], ["Ti", 0.4727, 0.5653, 0.8172], ["O", 0.5668, 0.5585, 0.8516], ["Ti", 0.0337, 0.6813, 0.6807], ["O", 0.4788, 0.466, 0.9614], ["O", 0.5924, 0.7686, 0.8232], ["O", 0.353, 0.641, 0.6596], ["O", 0.2032, 0.8237, 0.6614], ["O", 0.7852, 0.6396, 0.9549], ["La", 0.2146, 0.189, 0.9232], ["O", 0.0756, 0.85, 0.7704], ["O", 0.1753, 0.281, 0.8628], ["O", 0.9869, 0.4716, 0.9564], ["O", 0.904, 0.7443, 0.8248], ["O", 0.5255, 0.0434, 0.9628], ["Ti", 0.6311, 0.9793, 0.9386], ["O", 0.0129, 0.0082, 0.9558], ["Ti", 0.6453, 0.0661, 0.7543], ["Ti", 0.6013, 0.7454, 0.8687], ["O", 0.6549, 0.3423, 0.6633], ["O", 0.7848, 0.8311, 0.8706], ["O", 0.338, 0.3258, 0.7048], ["O", 0.5291, 0.8665, 0.8647], ["O", 0.5516, 0.6955, 0.9073], ["Ti", 0.2094, 0.4578, 0.8728], ["O", 0.6406, 0.9503, 0.7838], ["O", 0.9403, 0.2305, 0.7926], ["O", 0.1636, 0.2208, 0.763], ["O", 0.4993, 0.4901, 0.662], ["O", 0.9877, 0.3101, 0.9077], ["Ti", 0.9892, 0.2038, 0.7574], ["O", 0.6633, 0.8584, 0.9598], ["O", 0.1494, 0.7174, 0.8102], ["O", 0.332, 0.1358, 0.9594], ["La", 0.4119, 0.8481, 0.6863], ["Ti", 0.5937, 0.4143, 0.8664], ["Ti", 0.3503, 0.9825, 0.9421], ["O", 0.444, 0.8758, 0.9211], ["La", 0.9148, 0.13, 0.8666], ["O", 0.8072, 0.1367, 0.7321], ["Ti", 0.9783, 0.3068, 0.9467], ["La", 0.719, 0.2985, 0.815], ["O", 0.004, 0.5281, 0.6602], ["Ti", 0.5112, 0.3523, 0.6818], ["La", 0.3011, 0.8621, 0.8711]]}, "structure_after_r2scan": {"lattice_angstrom": [[9.567, 5.524, 0.0], [-9.567, 5.524, 0.0], [0.0, 0.0, 45.132]], "sites_fractional": [["Ga", 0.0006, 0.5029, 0.6195], ["Ga", 0.1722, 0.8351, 0.6227], ["Ga", 0.0063, 0.0053, 0.6231], ["Ga", 0.1708, 0.3345, 0.6208], ["Ga", 0.3332, 0.6628, 0.6192], ["Ga", 0.3376, 0.1746, 0.6234], ["Ga", 0.5024, 0.5044, 0.6206], ["Ga", 0.664, 0.8409, 0.626], ["Ga", 0.5052, 0.0049, 0.6137], ["Ga", 0.6678, 0.3386, 0.6224], ["Ga", 0.8367, 0.6734, 0.6211], ["Ga", 0.8385, 0.1689, 0.6252], ["N", 0.1695, 0.6694, 0.6067], ["N", 0.3362, 0.0051, 0.6086], ["N", 0.1709, 0.168, 0.6071], ["N", 0.336, 0.4997, 0.6056], ["N", 0.4997, 0.8349, 0.6067], ["N", 0.5022, 0.337, 0.607], ["N", 0.669, 0.6757, 0.6091], ["N", 0.8354, 0.0015, 0.6092], ["N", 0.673, 0.1728, 0.6082], ["N", 0.8324, 0.5035, 0.607], ["N", 0.0078, 0.8393, 0.6078], ["N", 0.0024, 0.3354, 0.608], ["Ga", 0.1669, 0.6672, 0.5638], ["Ga", 0.3314, 0.0008, 0.5639], ["Ga", 0.1669, 0.1665, 0.5644], ["Ga", 0.3334, 0.4989, 0.5633], ["Ga", 0.5008, 0.8318, 0.5633], ["Ga", 0.4999, 0.3336, 0.5643], ["Ga", 0.6672, 0.6686, 0.5651], ["Ga", 0.8336, 1.0, 0.5657], ["Ga", 0.6705, 0.1702, 0.5639], ["Ga", 0.8327, 0.5006, 0.5641], ["Ga", 0.0012, 0.8349, 0.5647], ["Ga", 0.0003, 0.333, 0.5646], ["N", 0.0, 0.5, 0.55], ["N", 0.1667, 0.8333, 0.55], ["N", 0.0, 0.0, 0.55], ["N", 0.1667, 0.3333, 0.55], ["N", 0.3333, 0.6667, 0.55], ["N", 0.3333, 0.1667, 0.55], ["N", 0.5, 0.5, 0.55], ["N", 0.6667, 0.8333, 0.55], ["N", 0.5, 0.0, 0.55], ["N", 0.6667, 0.3333, 0.55], ["N", 0.8333, 0.6667, 0.55], ["N", 0.8333, 0.1667, 0.55], ["Ga", 0.0, 0.5, 0.5066], ["Ga", 0.1667, 0.8333, 0.5066], ["Ga", 0.0, 0.0, 0.5066], ["Ga", 0.1667, 0.3333, 0.5066], ["Ga", 0.3333, 0.6667, 0.5066], ["Ga", 0.3333, 0.1667, 0.5066], ["Ga", 0.5, 0.5, 0.5066], ["Ga", 0.6667, 0.8333, 0.5066], ["Ga", 0.5, 0.0, 0.5066], ["Ga", 0.6667, 0.3333, 0.5066], ["Ga", 0.8333, 0.6667, 0.5066], ["Ga", 0.8333, 0.1667, 0.5066], ["N", 0.1667, 0.6667, 0.4924], ["N", 0.3333, 1.0, 0.4924], ["N", 0.1667, 0.1667, 0.4924], ["N", 0.3333, 0.5, 0.4924], ["N", 0.5, 0.8333, 0.4924], ["N", 0.5, 0.3333, 0.4924], ["N", 0.6667, 0.6667, 0.4924], ["N", 0.8333, 1.0, 0.4924], ["N", 0.6667, 0.1667, 0.4924], ["N", 0.8333, 0.5, 0.4924], ["N", 0.0, 0.8333, 0.4924], ["N", 1.0, 0.3333, 0.4924], ["Ga", 0.1667, 0.6667, 0.449], ["Ga", 0.3333, 1.0, 0.449], ["Ga", 0.1667, 0.1667, 0.449], ["Ga", 0.3333, 0.5, 0.449], ["Ga", 0.5, 0.8333, 0.449], ["Ga", 0.5, 0.3333, 0.449], ["Ga", 0.6667, 0.6667, 0.449], ["Ga", 0.8333, 1.0, 0.449], ["Ga", 0.6667, 0.1667, 0.449], ["Ga", 0.8333, 0.5, 0.449], ["Ga", 0.0, 0.8333, 0.449], ["Ga", 1.0, 0.3333, 0.449], ["N", 0.0, 0.5, 0.4349], ["N", 0.1667, 0.8333, 0.4349], ["N", 0.0, 0.0, 0.4349], ["N", 0.1667, 0.3333, 0.4349], ["N", 0.3333, 0.6667, 0.4349], ["N", 0.3333, 0.1667, 0.4349], ["N", 0.5, 0.5, 0.4349], ["N", 0.6667, 0.8333, 0.4349], ["N", 0.5, 0.0, 0.4349], ["N", 0.6667, 0.3333, 0.4349], ["N", 0.8333, 0.6667, 0.4349], ["N", 0.8333, 0.1667, 0.4349], ["Ga", 0.0, 0.5, 0.3915], ["Ga", 0.1667, 0.8333, 0.3915], ["Ga", 0.0, 0.0, 0.3915], ["Ga", 0.1667, 0.3333, 0.3915], ["Ga", 0.3333, 0.6667, 0.3915], ["Ga", 0.3333, 0.1667, 0.3915], ["Ga", 0.5, 0.5, 0.3915], ["Ga", 0.6667, 0.8333, 0.3915], ["Ga", 0.5, 0.0, 0.3915], ["Ga", 0.6667, 0.3333, 0.3915], ["Ga", 0.8333, 0.6667, 0.3915], ["Ga", 0.8333, 0.1667, 0.3915], ["N", 0.1667, 0.6667, 0.3773], ["N", 0.3333, 1.0, 0.3773], ["N", 0.1667, 0.1667, 0.3773], ["N", 0.3333, 0.5, 0.3773], ["N", 0.5, 0.8333, 0.3773], ["N", 0.5, 0.3333, 0.3773], ["N", 0.6667, 0.6667, 0.3773], ["N", 0.8333, 1.0, 0.3773], ["N", 0.6667, 0.1667, 0.3773], ["N", 0.8333, 0.5, 0.3773], ["N", 0.0, 0.8333, 0.3773], ["N", 1.0, 0.3333, 0.3773], ["H", 0.3333, 1.0, 0.3547], ["H", 0.1667, 0.1667, 0.3547], ["H", 0.3333, 0.5, 0.3547], ["H", 0.5, 0.8333, 0.3547], ["H", 0.6667, 0.6667, 0.3547], ["H", 0.6667, 0.1667, 0.3547], ["H", 0.8333, 0.5, 0.3547], ["H", 0.0, 0.8333, 0.3547], ["H", 1.0, 0.3333, 0.3547], ["Ga", 0.9959, 0.4984, 0.9985], ["Ga", 0.1659, 0.8306, 0.9991], ["Ga", 0.0013, 0.0005, 0.9963], ["Ga", 0.1642, 0.329, 0.0008], ["Ga", 0.3306, 0.663, 0.9994], ["Ga", 0.3328, 0.1633, 0.0004], ["Ga", 0.4924, 0.4942, 0.0024], ["Ga", 0.6633, 0.8324, 0.0004], ["Ga", 0.4998, 0.002, 0.0033], ["Ga", 0.663, 0.3296, 0.0005], ["Ga", 0.8248, 0.6611, 0.9969], ["Ga", 0.8259, 0.16, 0.002], ["N", 0.1632, 0.6625, 0.0132], ["N", 0.3299, 0.9963, 0.0154], ["N", 0.1654, 0.1629, 0.014], ["N", 0.3275, 0.4967, 0.0149], ["N", 0.4964, 0.831, 0.0144], ["N", 0.4971, 0.3289, 0.0155], ["N", 0.6626, 0.6649, 0.0137], ["N", 0.8338, 0.9966, 0.014], ["N", 0.6661, 0.1681, 0.0162], ["N", 0.8313, 0.5002, 0.0132], ["N", 0.995, 0.8285, 0.0115], ["N", 0.9959, 0.3311, 0.0138], ["Ga", 0.1661, 0.6661, 0.0568], ["Ga", 0.3323, 0.9996, 0.0579], ["Ga", 0.1662, 0.1656, 0.0571], ["Ga", 0.3322, 0.4996, 0.0578], ["Ga", 0.4994, 0.8326, 0.0576], ["Ga", 0.4995, 0.3321, 0.0579], ["Ga", 0.6671, 0.6668, 0.0571], ["Ga", 0.8343, 0.9995, 0.0572], ["Ga", 0.667, 0.1677, 0.0585], ["Ga", 0.8335, 0.5007, 0.0567], ["Ga", 0.9989, 0.8327, 0.0559], ["Ga", 0.9996, 0.3337, 0.0572], ["N", 0.0, 0.5, 0.0717], ["N", 0.1667, 0.8333, 0.0717], ["N", 0.0, 0.0, 0.0717], ["N", 0.1667, 0.3333, 0.0717], ["N", 0.3333, 0.6667, 0.0717], ["N", 0.3333, 0.1667, 0.0717], ["N", 0.5, 0.5, 0.0717], ["N", 0.6667, 0.8333, 0.0717], ["N", 0.5, 0.0, 0.0717], ["N", 0.6667, 0.3333, 0.0717], ["N", 0.8333, 0.6667, 0.0717], ["N", 0.8333, 0.1667, 0.0717], ["Ga", 0.0, 0.5, 0.1151], ["Ga", 0.1667, 0.8333, 0.1151], ["Ga", 0.0, 0.0, 0.1151], ["Ga", 0.1667, 0.3333, 0.1151], ["Ga", 0.3333, 0.6667, 0.1151], ["Ga", 0.3333, 0.1667, 0.1151], ["Ga", 0.5, 0.5, 0.1151], ["Ga", 0.6667, 0.8333, 0.1151], ["Ga", 0.5, 0.0, 0.1151], ["Ga", 0.6667, 0.3333, 0.1151], ["Ga", 0.8333, 0.6667, 0.1151], ["Ga", 0.8333, 0.1667, 0.1151], ["N", 0.1667, 0.6667, 0.1293], ["N", 0.3333, 1.0, 0.1293], ["N", 0.1667, 0.1667, 0.1293], ["N", 0.3333, 0.5, 0.1293], ["N", 0.5, 0.8333, 0.1293], ["N", 0.5, 0.3333, 0.1293], ["N", 0.6667, 0.6667, 0.1293], ["N", 0.8333, 1.0, 0.1293], ["N", 0.6667, 0.1667, 0.1293], ["N", 0.8333, 0.5, 0.1293], ["N", 0.0, 0.8333, 0.1293], ["N", 1.0, 0.3333, 0.1293], ["Ga", 0.1667, 0.6667, 0.1726], ["Ga", 0.3333, 1.0, 0.1726], ["Ga", 0.1667, 0.1667, 0.1726], ["Ga", 0.3333, 0.5, 0.1726], ["Ga", 0.5, 0.8333, 0.1726], ["Ga", 0.5, 0.3333, 0.1726], ["Ga", 0.6667, 0.6667, 0.1726], ["Ga", 0.8333, 1.0, 0.1726], ["Ga", 0.6667, 0.1667, 0.1726], ["Ga", 0.8333, 0.5, 0.1726], ["Ga", 0.0, 0.8333, 0.1726], ["Ga", 1.0, 0.3333, 0.1726], ["N", 0.0, 0.5, 0.1868], ["N", 0.1667, 0.8333, 0.1868], ["N", 0.0, 0.0, 0.1868], ["N", 0.1667, 0.3333, 0.1868], ["N", 0.3333, 0.6667, 0.1868], ["N", 0.3333, 0.1667, 0.1868], ["N", 0.5, 0.5, 0.1868], ["N", 0.6667, 0.8333, 0.1868], ["N", 0.5, 0.0, 0.1868], ["N", 0.6667, 0.3333, 0.1868], ["N", 0.8333, 0.6667, 0.1868], ["N", 0.8333, 0.1667, 0.1868], ["Ga", 0.0, 0.5, 0.2302], ["Ga", 0.1667, 0.8333, 0.2302], ["Ga", 0.0, 0.0, 0.2302], ["Ga", 0.1667, 0.3333, 0.2302], ["Ga", 0.3333, 0.6667, 0.2302], ["Ga", 0.3333, 0.1667, 0.2302], ["Ga", 0.5, 0.5, 0.2302], ["Ga", 0.6667, 0.8333, 0.2302], ["Ga", 0.5, 0.0, 0.2302], ["Ga", 0.6667, 0.3333, 0.2302], ["Ga", 0.8333, 0.6667, 0.2302], ["Ga", 0.8333, 0.1667, 0.2302], ["N", 0.1667, 0.6667, 0.2444], ["N", 0.3333, 1.0, 0.2444], ["N", 0.1667, 0.1667, 0.2444], ["N", 0.3333, 0.5, 0.2444], ["N", 0.5, 0.8333, 0.2444], ["N", 0.5, 0.3333, 0.2444], ["N", 0.6667, 0.6667, 0.2444], ["N", 0.8333, 1.0, 0.2444], ["N", 0.6667, 0.1667, 0.2444], ["N", 0.8333, 0.5, 0.2444], ["N", 0.0, 0.8333, 0.2444], ["N", 1.0, 0.3333, 0.2444], ["H", 0.3333, 1.0, 0.267], ["H", 0.1667, 0.1667, 0.267], ["H", 0.3333, 0.5, 0.267], ["H", 0.5, 0.8333, 0.267], ["H", 0.6667, 0.6667, 0.267], ["H", 0.6667, 0.1667, 0.267], ["H", 0.8333, 0.5, 0.267], ["H", 0.0, 0.8333, 0.267], ["H", 1.0, 0.3333, 0.267], ["O", 0.2177, 0.6422, 0.8954], ["La", 0.8338, 0.9774, 0.6973], ["O", 0.8955, 0.4894, 0.8048], ["Ti", 0.6139, 0.4655, 0.9434], ["O", 0.8725, 0.7017, 0.6613], ["O", 0.3124, 0.032, 0.9067], ["O", 0.308, 0.5621, 0.8417], ["La", 0.4288, 0.3421, 0.759], ["O", 0.4153, 0.6294, 0.717], ["O", 0.4869, 0.2686, 0.8441], ["O", 0.612, 0.4352, 0.7181], ["O", 0.499, 0.0032, 0.7282], ["O", 0.0736, 0.4186, 0.7522], ["O", 0.3512, 0.1928, 0.6643], ["Ti", 0.3281, 0.5005, 0.6848], ["O", 0.6038, 0.2284, 0.7715], ["O", 0.9641, 0.7398, 0.8878], ["O", 0.8096, 0.1562, 0.9608], ["Ti", 0.5746, 0.9378, 0.8242], ["O", 0.2484, 0.736, 0.7332], ["O", 0.1318, 0.3025, 0.9603], ["O", 0.3541, 0.3867, 0.8052], ["O", 0.9266, 0.013, 0.7548], ["La", 0.2324, 0.1626, 0.8276], ["O", 0.1735, 0.4938, 0.701], ["O", 0.9327, 0.5994, 0.7133], ["La", 0.9596, 0.5344, 0.8967], ["O", 0.0256, 0.0162, 0.8916], ["O", 0.7138, 0.1025, 0.838], ["Ti", 0.3682, 0.6542, 0.9211], ["O", 0.8426, 0.1789, 0.665], ["O", 0.654, 0.3456, 0.9601], ["O", 0.2915, 0.1005, 0.7765], ["O", 0.3377, 0.6462, 0.9593], ["O", 0.6401, 0.8764, 0.6647], ["O", 0.5328, 0.3942, 0.9067], ["O", 0.1684, 0.0487, 0.7173], ["Ti", 0.776, 0.6046, 0.7287], ["La", 0.1021, 0.4757, 0.8073], ["O", 0.8129, 0.6178, 0.7673], ["O", 0.2017, 0.8417, 0.959], ["Ti", 0.9872, 0.8762, 0.8582], ["O", 0.1673, 0.9377, 0.8478], ["La", 0.7766, 0.8136, 0.7842], ["O", 0.4225, 0.9564, 0.8217], ["O", 0.7709, 0.7597, 0.7235], ["O", 0.5616, 0.5828, 0.7774], ["La", 0.3057, 0.8957, 0.7755], ["Ti", 0.9636, 0.675, 0.7964], ["O", 0.9852, 0.0177, 0.8318], ["Ti", 0.1136, 0.0354, 0.7555], ["Ti", 0.2503, 0.578, 0.7402], ["O", 0.0417, 0.2005, 0.7088], ["La", 0.8431, 0.8482, 0.9236], ["O", 0.0296, 0.0334, 0.6636], ["O", 0.7504, 0.0161, 0.9091], ["O", 0.0273, 0.4298, 0.8581], ["O", 0.3274, 0.6054, 0.779], ["Ti", 0.1711, 0.178, 0.6888], ["O", 0.2003, 0.3367, 0.6606], ["O", 0.2957, 0.4682, 0.9086], ["La", 0.9339, 0.3534, 0.6995], ["O", 0.7486, 0.4385, 0.8655], ["Ti", 0.4463, 0.5751, 0.8067], ["O", 0.5556, 0.5593, 0.8494], ["Ti", 0.0067, 0.68, 0.6776], ["O", 0.4749, 0.4652, 0.9624], ["O", 0.5945, 0.7725, 0.8185], ["O", 0.3539, 0.6451, 0.6587], ["O", 0.1863, 0.8159, 0.6639], ["O", 0.7787, 0.6369, 0.9553], ["La", 0.211, 0.1899, 0.9226], ["O", 0.0543, 0.8587, 0.7709], ["O", 0.1712, 0.2822, 0.864], ["O", 0.9838, 0.4717, 0.957], ["O", 0.8957, 0.7424, 0.8236], ["O", 0.5235, 0.0404, 0.963], ["Ti", 0.631, 0.9769, 0.9383], ["O", 0.0095, 0.0045, 0.9558], ["Ti", 0.6387, 0.1015, 0.754], ["Ti", 0.5955, 0.735, 0.8659], ["O", 0.6446, 0.3413, 0.6626], ["O", 0.7794, 0.8358, 0.8693], ["O", 0.343, 0.3442, 0.7069], ["O", 0.5174, 0.8527, 0.862], ["O", 0.5488, 0.6973, 0.9055], ["Ti", 0.2031, 0.4594, 0.8731], ["O", 0.6154, 0.9687, 0.7808], ["O", 0.9333, 0.2331, 0.7951], ["O", 0.1598, 0.2248, 0.7663], ["O", 0.5002, 0.4985, 0.6621], ["O", 0.985, 0.3093, 0.9084], ["Ti", 0.9875, 0.2146, 0.76], ["O", 0.6637, 0.8565, 0.9595], ["O", 0.143, 0.7076, 0.8019], ["O", 0.3297, 0.1365, 0.9599], ["La", 0.4065, 0.8309, 0.6924], ["Ti", 0.5772, 0.4197, 0.8674], ["Ti", 0.3503, 0.9875, 0.9427], ["O", 0.4446, 0.8777, 0.9203], ["La", 0.9107, 0.1295, 0.8669], ["O", 0.8096, 0.1661, 0.7348], ["Ti", 0.9761, 0.307, 0.9471], ["La", 0.702, 0.2929, 0.8206], ["O", 0.9909, 0.5255, 0.6597], ["Ti", 0.5098, 0.3592, 0.682], ["La", 0.3173, 0.8735, 0.8724]]}, "definitions": "The barrier for holes is the channel's valence edge less the insulator's, and that for electrons is the insulator's conduction edge less the channel's. By our own rule, the glass's valence edge passes over one filled level for every 20 anions, which in oxides usually puts it 0.2 to 0.7 eV under the highest, and with nitrogen can put it further. Its conduction edge passes over up to as many empty levels that are spread over fewer than ten atoms.", "run_times": ["r²SCAN and HSE06 on the channel's crystal (4 atoms): 11 s on 16 vCPUs (Intel Xeon).", "melt, quench and vibrations of the glass with PET-MAD, 6 runs (98 atoms): 758 to 932 s each on 4 vCPUs (Intel Xeon).", "r²SCAN relaxation of the glass in the DFT code, 6 runs (98 atoms): 260 to 879 s each on 16 vCPUs (AMD EPYC, Intel Xeon).", "levels of the glass in the DFT code, once with HSE06 and twice with dielectric-dependent PBE0, 6 runs (98 atoms): 252 to 942 s each on 16 vCPUs (AMD EPYC, Intel Xeon).", "melt and quench of the insulator on the channel with PET-MAD, 10 runs (275 atoms): 605 to 1,850 s each on 16 vCPUs (AMD EPYC, Intel Xeon).", "r²SCAN relaxation of the stack in the DFT code, 10 runs (365 atoms): 373 to 986 s each on 16 vCPUs (AMD EPYC, Intel Xeon)."]}